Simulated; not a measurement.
{"formula": "Ta2CoSi2", "space_group": "C2/m", "property": "electric field gradients and quadrupole couplings", "method": {"name": "r²SCAN", "program": "dft", "known_error": "In our tests on 74 crystals, none a known magnet or with a U, 83 quadrupole couplings lay typically 10% from the measured ones, but small ones can be far off, and in four salts with nearly degenerate d orbitals Fe's Mössbauer splittings were mostly 1.6 to 3 times too large."}, "notes": ["The gradients are for atoms at rest. Vzz is the tensor's principal value of largest size. A coupling is the size of eQVzz/h, for the isotope's tabulated quadrupole moment Q (Stone, IAEA, INDC(NDS)-0833, 2021). A site's number counts its element's sites in the structure's order.", "Spin–orbit coupling is left out, which can move the gradients at and beside Ta. In our tests it moved some heavy elements' by next to nothing, and Bi's in Bi₂Se₃ by over half.", "The gradients are those of the magnetic state, whose order, uneven filling of the orbitals or slight distortion can give a site a gradient or an asymmetry that the structure's symmetry forbids. Where it makes a site's atoms differ, the largest is given. An NQR line leaves out the hyperfine field of that order, which would split it.", "The remaining notes are on the crystal's structure and ground state.", "r²SCAN puts the magnetic metals Cr, Fe and Co too low in energy beside many of their compounds, so one that has been made can seem unstable, most of all where that element is among its competing phases.", "r²SCAN can give a metal moments that are too large, or that the real one lacks, and can choose the wrong order."], "values": {"sites": {"Ta1": {"Vzz_1e21_V_per_m2": 7.48, "asymmetry": 0.78, "isotope": "181Ta", "quadrupole_coupling_size_MHz": 574, "highest_NQR_line_MHz": 115}, "Ta2": {"Vzz_1e21_V_per_m2": -10.3, "asymmetry": 0.29, "isotope": "181Ta", "quadrupole_coupling_size_MHz": 792, "highest_NQR_line_MHz": 168}, "Co": {"Vzz_1e21_V_per_m2": 3.91, "asymmetry": 0.53, "Vzz_axis": "at 79° to its shortest bond (to Si)", "isotope": "59Co", "quadrupole_coupling_size_MHz": 39.7, "highest_NQR_line_MHz": 8.26}, "Si1": {"Vzz_1e21_V_per_m2": 2.49, "asymmetry": 0.45}, "Si2": {"Vzz_1e21_V_per_m2": 2.15, "asymmetry": 0.5}}}, "structure": {"cell": {"a": 9.585, "b": 3.675, "c": 9.029, "beta": 118.84}, "sites": [["Ta", "4i", 0.0152, 0, 0.1792], ["Ta", "4i", 0.1919, 0, 0.6027], ["Co", "4i", 0.286, 0, 0.1343], ["Si", "4i", 0.357, 0, 0.9322], ["Si", "4i", 0.4821, 0, 0.6195]], "relaxed_in": "r²SCAN", "starting_structure": "a calculated one from the Alexandria database"}, "ground_state": {"method": "r²SCAN", "program": "dft", "energy_above_hull_meV_per_atom": 37, "magnetic_order": "antiferromagnetic"}, "notes_on_the_results": {"notes": ["By Löwdin's projections, Co's d orbitals hold 8.02 electrons, and dxy + dx²−y² − (dxz + dyz)/2 − dz² is +0.06, with z along the axis of Vzz. These counts move charge from anions to cations, so they compare only between sites with like neighbours, and to about 0.03 electron. A positive imbalance makes Vzz more positive, but uneven p orbitals, which aren't counted, often outweigh it.", "At Ta1, Ta2, Si1 and Si2, a coarser mesh of k-points may change the gradient by up to a quarter, or by 0.04 × 10²¹ V/m² where it is small."]}, "run_times": {"this_property": ["r²SCAN single point with electric field gradients, 2 runs (20 atoms, spin-polarised): 1.8 min (320 k-points) and 3.6 min (660 k-points) on 16 vCPUs (AMD EPYC).", "r²SCAN single point (20 atoms, 320 k-points, spin-polarised): 1.9 min on 16 vCPUs (AMD EPYC).", "Together these used 1.9 vCPU-hours."]}}